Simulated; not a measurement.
{"material": "amorphous Ge₃₁Sb₁₁S₅₈", "nominal_atomic_percent": {"Ge": 31.0, "S": 58.0, "Sb": 11.0}, "how_its_cells_were_made": "A learned potential (a NEP) cooled 6 melts of about 100 atoms (starting temperature 1200 K) at 0.7 K/ps, under 0.3 GPa, and another, PET-MAD, annealed them. VASP, in r²SCAN+rVV10 without spin, then relaxed each glass's atoms and volume at 0 K. The melts were cooled under a load, which was chosen to bring six trial glasses near their measured densities. So fast a quench leaves more disorder than a real glass has, and the composition may really crystallise or unmix.", "cells": 6, "density": {"method": "The volume that VASP's r²SCAN+rVV10 gave after the learned potential's quench.", "known_error": "It was about 4% under the measured density in 32 chalcogenide glasses and films.", "g_per_cm3": 3.48}, "thermal_conductivity": {"method": "Calculated by the harmonic theory of Allen and Feldman, in r²SCAN+rVV10 without spin, by our plane-wave PAW DFT code. That relaxed each cell's atoms again at its volume, to 0.003 eV/Å, and found its force constants by perturbation theory, at 300 eV and Γ. They were interpolated to 4×4×4 wavevectors, with the long-ranged forces of the Born charges. A mode's diffusivity sums its couplings to the others by the heat flux, and we gave that sum's delta function a Gaussian's standard deviation of 0.52 to 0.58 meV, which is four spacings of the lower half of the modes. The modes have Bose–Einstein statistics, and the structure is frozen at every temperature. Anharmonicity, the long free paths of sound waves, any electrons' heat and a film's interfaces are left out.", "known_error": "It usually reads low, and it failed its check on changes. For about 35 chalcogenide glasses and films at room temperature, it gave a median of about 0.75 of the measured value, and 0.6 to 1.15 for eight in ten. Most bulk selenides read about 0.7, as did Ge₂Sb₂Te₅, the best-measured film, while one laboratory's films and two Te-rich glasses mostly read high. It followed the changes among bulk Ge–Ga–Se glasses, but among like tellurides it did worse than assuming none. Other temperatures are unchecked, and many such glasses soften or crystallise below 600 K.", "numerical_tests": "In tests on about ten chalcogenide cells, another k-point moved the value at 300 K by up to 4%, and the recommended 500 eV by about 1% at most. Leaving out the Born charges' forces lowered it by 2 to 6%. VASP's force constants, with our own sum, gave 7% more in one cell. Twice the atoms moved GeSe₂'s by −1 ± 3%.", "cautions": ["Some of these results are doubtful; see the notes after them."], "at_300_k_w_per_m_k": 0.212, "its_standard_error_over_the_cells": 0.007, "by_cell_at_300_k_w_per_m_k": {"1": 0.2, "2": 0.207, "3": 0.223, "4": 0.239, "5": 0.189, "6": 0.212}, "thermal_diffusivity_at_300_k_mm2_per_s": 0.147, "by_temperature_w_per_m_k": {"100 K": 0.173, "150 K": 0.193, "200 K": 0.203, "250 K": 0.208, "300 K": 0.212, "400 K": 0.216, "500 K": 0.217, "600 K": 0.218}, "notes_on_the_results": {"cautions": ["In cell 6, some interpolated modes away from Γ are imaginary, and are left out."]}}, "minimum_thermal_conductivity": {"method": "Cahill and Pohl's formula, for comparison, with the speeds of sound from Voigt's averages of VASP's r²SCAN+rVV10 elastic constants. For those a learned potential proposed how the ions follow a strain.", "known_error": "It reads high. For about 35 chalcogenides, the value at 300 K was a median 1.3 times the measured one, and 1.1 to 2.1 for eight in ten. Such cells' Young's moduli average about 14% under the measured ones, so the speeds are probably a little low.", "longitudinal_and_transverse_speeds_km_per_s": [2.99, 1.64], "at_300_k_w_per_m_k": 0.39, "at_high_temperature_w_per_m_k": 0.4}, "thermodynamics": {"method": "Our harmonic sums over the same r²SCAN+rVV10 modes of our DFT code, at constant volume.", "known_error": "They weren't checked against measurements. They leave out anharmonicity, expansion, the glass transition and the configurational entropy.", "heat_capacity_j_per_g_k": {"100 K": 0.255, "150 K": 0.329, "200 K": 0.372, "250 K": 0.398, "300 K": 0.414, "400 K": 0.432, "500 K": 0.44, "600 K": 0.445}, "vibrational_entropy_at_300_k_j_per_k_and_mole_of_atoms": 33.2, "zero_point_energy_mev_per_atom": 37.5}, "vibrations": {"method": "Our sums over the same harmonic r²SCAN+rVV10 modes and Allen–Feldman diffusivities of our DFT code, with the cells pooled. A participation ratio is 1 where all atoms share a mode's energy equally.", "known_error": "They weren't checked against measurements. In four cells of various glasses, VASP's wavenumbers agreed within about 5 cm⁻¹ (root mean square). So small a cell describes the lowest band poorly, and overstates a localised mode's participation ratio.", "columns": ["per cent of the modes", "their mean diffusivity in mm²/s", "per cent of the conductivity at 300 K", "their mean participation ratio at Γ", "per cent of the infrared intensity at Γ, by the Born charges of every cell"], "by_wavenumber_per_cm": {"0 to 50": [8.8, 0.444, 29.1, 0.37, 1.3], "50 to 100": [18.4, 0.245, 33.4, 0.41, 4.5], "100 to 150": [17.9, 0.141, 18.4, 0.38, 6.7], "150 to 200": [11.8, 0.074, 6.2, 0.27, 7.1], "200 to 250": [5.8, 0.038, 1.5, 0.1, 9.8], "250 to 300": [7.8, 0.053, 2.7, 0.11, 20.7], "300 to 350": [11.5, 0.052, 3.7, 0.14, 20.6], "350 to 400": [12.3, 0.054, 3.8, 0.16, 21.7], "400 to 450": [5.8, 0.037, 1.2, 0.11, 7.5]}}, "dielectric_response": {"method": "Perturbation theory in r²SCAN+rVV10 by our DFT code, on one shifted k-point, with the ions' part from the harmonic modes at Γ. One soft mode can dominate that part in a cell, so these are medians over every cell.", "known_error": "These weren't checked against measurements, and defect levels in a quenched cell's gap can inflate them. In 99 chalcogenide cells the electronic constant was a median 6% above that of a method in VASP, and the static one 9%. In cell 4, the program warned that the k-points may be too few for this response.", "electronic_dielectric_constant": 6.91, "static_dielectric_constant": 13.9, "mean_born_charges_e": {"Ge": 2.38, "S": -1.69, "Sb": 2.51}}, "run_times": ["r²SCAN+rVV10 relaxation, perturbation theory with a field and Allen–Feldman sums in our DFT code, 6 runs (96 to 104 atoms): 490 to 637 s each on 16 vCPUs (AMD EPYC)."]}